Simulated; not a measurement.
{"formula": "Co3Cu", "space_group": "R-3m", "property": "electric field gradients and quadrupole couplings", "method": {"name": "r²SCAN", "program": "dft", "known_error": "In our tests on 74 crystals, none a known magnet or with a U, 83 quadrupole couplings lay typically 10% from the measured ones, but small ones can be far off, and in four salts with nearly degenerate d orbitals Fe's Mössbauer splittings were mostly 1.6 to 3 times too large."}, "notes": ["The gradients are for atoms at rest. Vzz is the tensor's principal value of largest size. A coupling is the size of eQVzz/h, for the isotope's tabulated quadrupole moment Q (Stone, IAEA, INDC(NDS)-0833, 2021). A site's number counts its element's sites in the structure's order.", "The gradients are those of the magnetic state, whose order, uneven filling of the orbitals or slight distortion can give a site a gradient or an asymmetry that the structure's symmetry forbids. Where it makes a site's atoms differ, the largest is given. An NQR line leaves out the hyperfine field of that order, which would split it.", "The remaining notes are on the crystal's structure and ground state.", "r²SCAN puts the magnetic metals Cr, Fe and Co too low in energy beside many of their compounds, so one that has been made can seem unstable, most of all where that element is among its competing phases.", "r²SCAN can give a metal moments that are too large, or that the real one lacks, and can choose the wrong order."], "caution": "Some of these results are doubtful; see the notes after them.", "structure": {"cell": {"a": 2.478, "c": 24.714}, "sites": [["Co", "3a", 0, 0, 0], ["Co", "6c", 0, 0, 0.252], ["Cu", "3b", 0, 0, 0.5]], "relaxed_in": "r²SCAN", "starting_structure": "a calculated one from the Alexandria database"}, "values": {"sites": {"Co1": {"Vzz_1e21_V_per_m2": -1.04, "asymmetry": 0.0, "isotope": "59Co", "quadrupole_coupling_size_MHz": 10.6, "highest_NQR_line_MHz": 2.26}, "Co2": {"Vzz_1e21_V_per_m2": 2.57, "asymmetry": 0.0, "isotope": "59Co", "quadrupole_coupling_size_MHz": 26.1, "highest_NQR_line_MHz": 5.59}, "Cu": {"Vzz_1e21_V_per_m2": 0.04, "asymmetry": 0.0, "Vzz_axis": "along c", "isotope": "63Cu", "quadrupole_coupling_size_MHz": 0.22, "highest_NQR_line_MHz": 0.11}}}, "ground_state": {"method": "r²SCAN", "program": "dft", "energy_above_hull_meV_per_atom": 71, "magnetic_order": "ferromagnetic"}, "notes_on_the_results": {"notes": ["At Cu, a coarser mesh of k-points changes the gradient by 16%.", "By Löwdin's projections, Cu's d orbitals hold 9.76 electrons, and dxy + dx²−y² − (dxz + dyz)/2 − dz² is +0.03, with z along the axis of Vzz. These counts move charge from anions to cations, so they compare only between sites with like neighbours, and to about 0.03 electron. A positive imbalance makes Vzz more positive, but uneven p orbitals, which aren't counted, often outweigh it.", "At Co1 and Co2, a coarser mesh of k-points may change the gradient by up to a quarter, or by 0.04 × 10²¹ V/m² where it is small."]}, "run_times": {"this_property": ["r²SCAN single point with electric field gradients, 2 runs (4 atoms, spin-polarised): 71 s (11,664 k-points) and 2.7 min (27,648 k-points) on 16 vCPUs (AMD EPYC).", "r²SCAN single point (4 atoms, 5,400 k-points, spin-polarised): 46 s on 16 vCPUs (AMD EPYC).", "Together these used 75 vCPU-minutes."]}}